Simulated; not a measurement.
{"formula": "Sb2Se3", "space_group": "Pnma", "property": "point defect", "of": {"defect": "Se on Sb's site", "site": ["Sb", "4c", 0.0302, 0.25, 0.1709]}, "method": {"name": "DD-RSH-CAM supercell at one k-point, with the atoms relaxed from where r²SCAN+rVV10 left them after a search in PBEsol, and corrected for its size, with r²SCAN+rVV10's changes of energy in a larger supercell of 120 atoms", "program": "VASP 6.6.1, with our DFT code for the band gap and the permittivities, and pydefect 0.10.1 for the correction", "known_error": "This sort of defect wasn't checked systematically, but donors' levels deeper than 0.1 eV were 0.4 eV from measured ones on average, and anion vacancies' 0.2 eV; those tests had no larger supercell and no relaxation in the hybrid."}, "notes": ["Only the nearest neighbours are listed, so longer bonds may be left out. An element's sites are numbered in the order in which the structure lists them.", "The remaining notes are on the crystal's structure and ground state.", "Without spin–orbit coupling, a narrow gap in r²SCAN+rVV10 of a compound of Sb, Te, Hg or Tl can be too wide as well as too narrow."], "structure": {"cell": {"a": 12.011, "b": 3.989, "c": 11.603}, "sites": [["Sb", "4c", 0.0302, 0.25, 0.1709], ["Sb", "4c", 0.3552, 0.25, 0.9615], ["Se", "4c", 0.0531, 0.25, 0.6287], ["Se", "4c", 0.2104, 0.25, 0.306], ["Se", "4c", 0.3721, 0.25, 0.5542]], "relaxed_in": "r²SCAN+rVV10", "starting_structure": "a measured one from the Crystallography Open Database"}, "values": {"host_band_gap_eV": 1.38, "stable_charges": [1, -1], "further_charges_may_be_stable": true, "transition_levels": [{"charges": "+1/-1", "above_valence_band_eV": 0.49, "below_conduction_band_eV": 0.89}]}, "ground_state": {"method": "r²SCAN+rVV10", "program": "our DFT code", "energy_above_hull_meV_per_atom": 0, "magnetic_order": "none"}, "notes_on_the_results": {"notes": ["Charges from +1 to −1 were calculated, in a supercell of 60 atoms whose images lie 11.6 Å apart. There, at one mean-value k-point, away from Γ, VASP relaxed 26 defect structures with PBEsol, and then, with r²SCAN+rVV10, the best at each charge that the defect held. A relaxation stops, often at its first step in the second functional, once it is predicted to gain under 4 meV more in the first or 8 meV in the second, and that gain is counted. One that runs out of steps may have up to 50 meV left. The size correction (after Kumagai and Oba) uses a static permittivity of 13 to 111 by axis. Each of two sites of Sb had its own search through the charges. The numbers here are for the site Sb1, on which the defect costs least in r²SCAN+rVV10, to within 0.05 eV, at a charge of −1.", "VASP then relaxed the perfect cell and three of the defect's structures in DD-RSH-CAM, on the same lattice but without dispersion forces. The perfect cell's atoms moved by up to 0.07 Å, which gained 0.55 eV, and the defect's structures were given the same moves beforehand. The valence-band top is the perfect cell's highest level, moved by r²SCAN's step from its k-point to the true top. The gap of 1.38 eV is DD-RSH-CAM's by our DFT code on r²SCAN's structure, plus the 0.04 eV by which relaxing widened it at the cell's k-point. These values leave out spin–orbit coupling, which narrows the ground state's gap by 0.08 eV. DD-RSH-CAM's share of exact exchange falls from 100% at short range to 7% at long range, which is the inverse of the crystal's electronic permittivity, and is half way between at 0.4 Å.", "With r²SCAN+rVV10, VASP also relaxed the states that are stable or nearly so in a larger supercell, of 120 atoms whose images lie 16.7 Å apart, and corrected them likewise. That changed their energies by +0.03 eV at +1, −0.01 eV at 0 and +0.03 eV at −1. DD-RSH-CAM wasn't run in that cell, and its energies at those charges are given the same changes.", "As the Fermi level rises through the gap, the defect's charge goes from +1 to −1. (+1/−1) lies 0.49 eV above the valence-band top and 0.89 eV below the conduction-band bottom. It takes more than one electron at once, but there the charge 0 lies 0.09 eV higher, so near that a negative U isn't shown.", "Counting from the valence-band top, the study from r²SCAN+rVV10's energies, in HSE06's gap of 1.4 eV, has (+1/−1) at 0.49 eV. That puts (+1/−1) 0.91 eV below HSE06's conduction-band bottom.", "At a charge of +1, it has 3 Se at 2.35 to 2.40 Å, where Sb had 3 Se at 2.61 to 2.65 Å, and lies 0.5 Å off the site. At a charge of −1, it has 2 Se at 2.32 to 2.35 Å, where Sb had 3 Se at 2.61 to 2.65 Å (of which 1 Se is now 3.49 Å away), and lies 0.5 Å off the site, and one Se atom has moved 0.7 Å away from the defect's site.", "The defect's own relaxation in DD-RSH-CAM gained 0.03 eV at +1, 0.02 eV at 0 and 0.05 eV at −1.", "The following capture's numbers are only for information, and aren't settled, since one of its two states isn't counted as stable. At a charge of +1 the defect can capture an electron from the conduction-band bottom, which frees 0.80 eV. The atoms then move, by 7.8 amu^½ Å in mass-weighted distance, and give 0.73 eV to phonons, so the emission peaks at 0.07 eV. Of that relaxation, 0.09 eV is the correction for the cell's size, mostly for the ions' polarisation beyond it. The motion and its forces are only those within the cell. By the forces that set off that motion, the phonons' mean energy is 11 meV, and so the Huang–Rhys factor is 64. That makes the band 0.22 eV wide at half its height in the cold, and 0.46 eV at 300 K. The two states' parabolas cross 0.00 eV up, which is the classical barrier to capture without light. Any error in DD-RSH-CAM's gap passes into these energies. This capture is at the level (+1/0), 0.58 eV above the valence-band top and 0.80 eV below the conduction-band bottom. That isn't among the levels above, since the state at a charge of 0 misses being stable by 0.09 eV where it comes nearest. In that state, with one unpaired electron and 65% of the atoms' spin on two Se, it has 2 Se at 2.33 Å, where Sb had 3 Se at 2.61 to 2.65 Å (of which 1 Se is now 3.03 Å away), and lies 0.5 Å off the site.", "The levels on the other site are only for information, and are from r²SCAN+rVV10's energies in the first supercell, counted from HSE06's valence-band top. On Sb2 it costs 0.35 eV more in mid-gap, and has (+1/−1) at 0.66 eV."]}, "run_times": {"this_property": ["Our DFT code, r²SCAN DFPT permittivity and Born charges with their ground state (20 atoms, 40 k-points, 240-point k-mesh for the density and further k-points of its own for the field's response): 6.2 min on 16 vCPUs (AMD EPYC).", "Our DFT code, RPA@r²SCAN dielectric matrix at one q-point with its ground state (20 atoms, 2 k-points, 2,319 empty bands, 100 eV screening cutoff): 1.7 min on 16 vCPUs (AMD EPYC).", "Our DFT code, DD-RSH-CAM single point (20 atoms, 32 k-points): 3.4 min on 32 vCPUs (AMD EPYC).", "Our DFT code, DD-RSH-CAM's screened stand-in single point with band energies (20 atoms, 32 k-points, bands at 4 k-points): 4.3 min on 32 vCPUs (AMD EPYC).", "Our DFT code, r²SCAN single point (20 atoms, 20 k-points): 16 s on 4 vCPUs (AMD EPYC).", "Our DFT code, r²SCAN single point (20 atoms, 84 k-points): 13 s on 16 vCPUs (AMD EPYC).", "Our DFT code, r²SCAN single point with band energies, 3 runs (20 atoms, 20 k-points): from 10 s (bands at 41 k-points) to 18 s (bands at 59 k-points) on 16 vCPUs (AMD EPYC), summing to 44 s.", "Our DFT code, r²SCAN single point with band energies (20 atoms, 32 k-points, bands at 4 k-points): 24 s on 4 vCPUs (AMD EPYC).", "Our DFT code, HSE06 single point with band energies (20 atoms, 32 k-points, bands at 4 k-points): 4.3 min on 32 vCPUs (AMD EPYC).", "Our DFT code, r²SCAN DFPT Γ-point phonons, permittivity and Born charges with their ground state (20 atoms, 40 k-points, 240-point k-mesh for the density and further k-points of its own for the field's response): 8.1 min on 16 vCPUs (AMD EPYC).", "Our DFT code, r²SCAN DFPT Γ-point phonons with their ground state (20 atoms, 162 k-points): 3.9 min on 16 vCPUs (AMD EPYC).", "pydefect, finite-size charge corrections, 29 runs: 2 to 4 s each on 4 vCPUs, summing to 80 s.", "Its runs, timed or not, include those on the perfect crystal, and the semilocal search for the defect's structures."]}}